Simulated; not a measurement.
{"formula": "Bi2MgTiO6", "space_group": "P4mm", "property": "band gap", "method": {"name": "HSE06, without phonons or spin–orbit coupling, but for the values that name the coupling", "program": "dft", "known_error": "In our tests on 25 oxides of early transition metals to which it gave 2 to 4 eV, HSE06 missed the measured gap, mostly an edge of absorption, by 0.4 eV on average, and was usually too wide."}, "notes": ["The change that spin–orbit coupling makes to the gap is from HSE06 made self-consistent with it."], "values": {"band_gap_eV": 2.34, "gap_type": "indirect", "valence_top_at": "M", "conduction_bottom_at": "Z", "least_direct_gap_eV": 3.39, "least_direct_gap_at": "M", "band_gap_with_spin_orbit_eV": 2.02, "least_direct_gap_with_spin_orbit_eV": 2.93}, "structure": {"cell": {"a": 5.28, "c": 4.769}, "sites": [["Bi", "2c", 0.5, 0, 0], ["Mg", "1a", 0, 0, 0.4279], ["Ti", "1b", 0.5, 0.5, 0.4216], ["O", "1a", 0, 0, 0.8353], ["O", "1b", 0.5, 0.5, 0.7924], ["O", "4d", 0.2574, 0.2574, 0.2838]], "relaxed_in": "r²SCAN", "starting_structure": "a calculated one from the Alexandria database"}, "ground_state": {"method": "r²SCAN", "program": "dft", "energy_above_hull_meV_per_atom": 63, "band_gap_eV": 1.74, "band_gap_with_spin_orbit_eV": 1.45, "magnetic_order": "none"}, "notes_on_the_results": {"notes": ["The remaining notes are on the crystal's structure and ground state.", "Another structure of this formula, one from the Materials Project in space group R3, lies 49 meV per atom below the crystal."]}, "run_times": {"this_property": ["HSE06 single point with band energies, 2 runs (10 atoms): 15 s (36 k-points, bands at 3 k-points) and 24 s (5×5×5 k-mesh, bands at 5 k-points) on 16 vCPUs (Intel Xeon).", "HSE06+SOC single point with band energies (10 atoms, 36 k-points, bands at 3 k-points): 99 s on 16 vCPUs (Intel Xeon).", "Together these used 37 vCPU-minutes."]}}